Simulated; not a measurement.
{"formula": "Cu3Au2Zn8", "space_group": "Cmmm", "property": "optical response and colour of a metal", "method": {"name": "r²SCAN", "program": "dft", "known_error": "In our tests on 21 metals, its reflectance near 633 nm missed the measured one by 4 percentage points in the median, but by 19 to 28 in copper, TiN and AuAl₂, and in an earlier test by 38 in VN."}, "notes": ["The spectrum is that of independent particles, without local fields or spin–orbit coupling. The free electrons' damping isn't calculated, but taken as 0.1 eV. The transitions between bands are smeared by 0.1 eV, and their lifetimes, which would smooth peaks and dips, are left out.", "A reflectance is a flat surface's at normal incidence, and the colour is that of its mirror reflection in daylight. They and ε are means over polarisations. The film is free-standing and has that mean ε, and the sunlight is AM1.5G. The sphere is far smaller than the wavelength, and a value for a range is a mean over photon energy.", "r²SCAN puts the filled d bands of Cu too high, so any transitions from them begin too low, in a true metal by some tenths of an eV.", "The lowest plasmon is taken as the first energy at which ε₁ rises through zero with an ε₂ under 2, or under 5 if that zero is sharp. The strongest peak of energy loss can lie far higher. Over 8 eV ε₁ often grazes zero, so the plasmon can be many eV wide, and another zero could have counted. Its energy hasn't been tested against measurement."], "values": {"unscreened_plasma_energy_of_free_electrons_eV": 6.92, "least_unscreened_plasma_energy_over_polarisations_eV": 6.7, "polarisation_of_plasmon_and_onset": "none, as they are those of the mean ε", "lowest_plasmon_eV": 10.41, "interband_onset_eV": null, "reflectance_percent": {"450 nm": 68, "550 nm": 80, "633 nm": 85, "650 nm": 85}, "permittivity_at_633_nm": {"ε1": -23, "ε2": 11}, "interband_ε2": {"0.5 eV": 116, "0.75 eV": 82, "1 eV": 50, "1.25 eV": 31, "1.5 eV": 21, "2 eV": 9.7, "3 eV": 8.0, "5 eV": 3.7}, "plasmonic_quality_−ε1/ε2_at_633_nm": 2.1, "colour_CIELAB": {"L*": 92, "a*": -1, "b*": 9, "C*": 9}, "sunlight_absorbed_by_an_opaque_piece_percent": 18, "daylight_through_a_10_nm_film_percent": 30, "width_of_hyperbolic_range_eV": 0.0, "absorption_of_a_small_sphere_in_water_um2_per_um3": {"400 to 700 nm": 16, "700 to 1350 nm": 1.6}, "mean_interband_ε2_from_800_to_2500_nm": 56}, "structure": {"cell": {"a": 7.948, "b": 13.612, "c": 3.739}, "sites": [["Cu", "2a", 0, 0, 0], ["Cu", "4h", 0.2296, 0, 0.5], ["Au", "4i", 0, 0.2602, 0], ["Zn", "4j", 0, 0.1283, 0.5], ["Zn", "4j", 0, 0.4016, 0.5], ["Zn", "8p", 0.2514, 0.3776, 0]], "relaxed_in": "r²SCAN", "starting_structure": "a calculated one from the Alexandria database"}, "ground_state": {"method": "r²SCAN", "program": "dft", "energy_above_hull_meV_per_atom": 80, "magnetic_order": "none"}, "notes_on_the_results": {"notes": ["The free electrons' plasma energy is 6.92 eV (6.7 along a, 7.1 along b and 7.0 along c). With the transitions between bands, the lowest plasmon lies at 10.41 eV, where the mean ε₁ rises through zero and ε₂, with the free electrons' part, is 1.5.", "The mean ε₂ of the transitions between bands is already over 1 at 0.3 eV, the lowest energy that is looked at, so no onset is given. A clear window, in which it stays under 1 just above the plasmon, is looked for only where the plasmon lies under 5 eV.", "At 633 nm, depending on the polarisation, it reflects 86% along a, 87% along b and 82% along c, a contrast of 5 points.", "The absorption of a small sphere of it in water has no strong, clear peak between 0.5 and 5 eV, but rises to 145 μm² per μm³ by 5 eV. The sphere's plasmon needs ε₁ near −3.5 and a small ε₂."]}, "run_times": {"this_property": ["r²SCAN single point with independent-particle optics (13 atoms, 288 k-points, 72-point k-mesh for the optics, 161 bands, k·p interpolation between the k-points): 87 s on 4 vCPUs (AMD EPYC)."]}}